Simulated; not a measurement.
{"film": "amorphous In–Ga–Zn oxide (In:Ga:Zn = 2:1:2)", "defect": "one added H", "method": "Plane-wave PAW DFT in VASP 6.6.1, with the potentials In_d, Ga_d_GW, Zn, O and H, at 450 eV, in a periodic amorphous cell of about 72 metal atoms, made self-consistent at the one k-point (¼, ¼, ¼). Each run begins with a rough one in PBEsol, which in a charged cell gives a BRMIX warning, as it starts from neutral atoms. Every run is a single point at a structure that r²SCAN relaxed in our DFT code, in a cell that a learned potential had quenched. A defect's structure is a minimum from a search about one site. It needn't be the lowest there, nor its charge the stable one. The cell has one defect for about 100 O, and a uniform background cancels any charge. Its O are matched to the perfect film's by the least movement, which also names any vacant site, and a distance from the defect is from the nearest of that site and its H. r²SCAN and LAK are meta-GGAs, and HSE06 is a screened hybrid. A quadrupole coupling, as NMR sees it, is C_Q = eQV_zz/h, where V_zz is the largest principal value in size of the electric field gradient at the nucleus, with the atoms at rest and no spin. η is that tensor's asymmetry, from 0 to 1, and near 1 the sign of C_Q means little. Q is 2.85783 for ²H, −25.58 for ¹⁷O, 772 for ¹¹⁵In, 107 for ⁷¹Ga and 122 for ⁶⁷Zn, in mb (Pyykkö, Mol. Phys. 116, 1328, 2018), the last good to 8%. The cores are frozen, so their polarisation is left out. The atoms described are any H, any hydroxyl's O, the nearest metal to any H on metal and, where electrons are trapped, the nearby metal or pair of metals whose spheres gain most s electrons in r²SCAN. Beside an H, those must also match the metals that hold the electrons in our DFT code. If that leaves no O or no metal, the most changed one is added, which is that within 4 Å whose 1s level the defect moves most, up or down. In, Ga and Zn count as bonded to O within 2.65, 2.35 and 2.5 Å, and to H within 2.45, 2.2 and 2.25, and H to O within 1.3.", "film's_making": "The film is modelled by 7 cubic, periodic and stoichiometric cells of 161 atoms, with no surface and no hydrogen of their own. A learned potential cooled each from a melt, at 10 K/ps from 1,900 to 700 K, at no pressure. 1 more of this film's cells was dropped for beginning to crystallise. r²SCAN relaxed the cells to zero pressure, though a cube keeps a shear stress of about 1 GPa, and aged them: it put a vacancy (neutral, and +2) or a proton at each O, or a hydride beside each metal atom, relaxed, undid that and relaxed again, and kept any form that was over 0.04 eV lower with no O–O or metal–metal bond. A wider search can still find lower ones. A sputtered or ALD film isn't made so, and its structure may differ.", "known_errors": "Against PySCF's r²SCAN with all electrons in 11 small molecules, the gradients at In, Ga and Zn were on average 10 to 12% too small with the usual potentials, and 2 to 4% with semicore ones, which free the next s and p shells. With either they were about 4% too small at O, and 3% too large at H. In four cells of amorphous InGaZnO₄, semicore potentials raised In's by 10%, Ga's by 9% and Zn's by 4%. No value here is corrected for that. In five defects' cells with the usual potentials, a cutoff of 600 eV or four k-points moved an element's in r²SCAN by under 1% on average. No larger cell was tried, and no second code has repeated a film.", "lab_check": "Against seven measured couplings of Zn, Ga and O in crystalline oxides and hydroxides, r²SCAN's median miss was 20%, which misses our bar of 15%, LAK's 20% and HSE06's 18%. r²SCAN's were 20 to 26% too small at three Ga, 43% at the one Zn, and up to 17% too large at three O. With semicore potentials, which we tried afterwards, its median miss was 18%. We found none at In or H, or in a film.", "series": "Quadrupole couplings: added H atoms in amorphous In–Ga–Zn oxide (In:Ga:Zn = 2:1:2)", "cell": {"name": "cell 2, site 87", "atoms_with_no_defect": "In28 Ga14 Zn28 O91", "side_Å": 12.71, "film's_density_g/cm³": 6.03}, "charge": "−1", "hydrogen_is": "H on metal", "atoms_within_4_Å_of_the_defect_or_described_below,_by_their_numbers_in_this_cell,_xyz_in_Å": "H 161: 0.00 0.00 0.00; Zn 42: -1.22 1.20 0.52; In 13: 1.23 -1.35 -0.10; O 87: -2.21 0.28 -1.14; O 81: 0.03 1.94 1.80; O 110: 2.27 -0.24 1.66; O 71: -2.41 -0.12 1.51; O 92: 0.09 -2.28 -1.73; Zn 60: -1.37 -1.72 1.98; Ga 39: 1.02 0.70 2.70; O 133: 2.69 -0.34 -1.24; O 84: -0.06 -2.82 0.98; In 22: -1.24 -0.80 -2.61; O 147: -0.03 -0.81 3.31; Ga 35: -3.45 -0.58 -0.08; O 80: 2.54 2.46 0.21; O 122: -1.99 2.95 -0.21; O 139: 0.33 0.19 -3.60; O 105: -2.89 -2.36 0.00; Zn 53: 0.95 3.52 1.06; In 15: -1.30 -3.54 -0.62; In 6: 3.78 0.75 0.25; Zn 67: -2.87 2.02 -1.70; O 129: 2.64 -2.86 0.46", "about_this_form": ["This form came from a search for H on metal, which usually isn't the lowest at this charge: in r²SCAN a hydroxyl beside a metal–metal bond is often lower.", "The film doesn't go back once this defect is undone, so its changes include a lasting rearrangement."], "nuclei": [{"nucleus": "²H of atom 161", "is": "an H on metal", "neighbours_(and_how_many_O_each_metal_has)": "Zn at 1.79 Å (4 O), In at 1.83 Å (5 O); nearest O at 2.50 and 2.64 Å", "C_Q_MHz": {"r²SCAN": 0.072, "LAK": 0.074, "HSE06": 0.075}, "η": {"r²SCAN": 0.07, "LAK": 0.07, "HSE06": 0.07}}, {"nucleus": "¹⁷O of atom 84", "is": "the most changed O within 4 Å", "neighbours_(and_how_many_O_each_metal_has)": "Zn at 1.98 Å (4 O), Zn at 2.03 Å (5 O), In at 2.15 Å (6 O), In at 2.23 Å (5 O)", "from_the_defect_Å": 2.99, "in_the_perfect_film": "Zn at 1.99 Å (5 O), Zn at 2.03 Å (5 O), In at 2.17 Å (5 O), In at 2.17 Å (6 O)", "moved_from_there_Å": 0.1, "in_the_perfect_film_in_r²SCAN": {"C_Q_MHz": -2.21, "η": 0.36}, "C_Q_MHz": {"r²SCAN": 2.04, "LAK": 1.97, "HSE06": 2.06}, "η": {"r²SCAN": 0.7, "LAK": 0.74, "HSE06": 0.62}}, {"nucleus": "⁶⁷Zn of atom 42", "is": "the nearest metal to an H on metal", "neighbours": "O at 1.93, 2.03, 2.05 and 2.14 Å; H at 1.79 Å; nearest metal Zn at 2.88 Å", "from_the_defect_Å": 1.79, "in_the_perfect_film": "O at 1.87, 1.96, 2.00 and 2.16 Å; nearest metal Zn at 2.84 Å", "moved_from_there_Å": 0.44, "in_the_perfect_film_in_r²SCAN": {"C_Q_MHz": 33.2, "η": 0.27}, "C_Q_MHz": {"r²SCAN": 19.4, "LAK": 19.7, "HSE06": 19.8}, "η": {"r²SCAN": 0.8, "LAK": 0.79, "HSE06": 0.81}}], "other_atoms_within_4_Å": {"columns": "the atom (and its neighbours), its distance from the defect in Å, C_Q in MHz in the perfect film in r²SCAN, the same here in r²SCAN, LAK and HSE06, and η here in r²SCAN", "rows": ["In 13 (5 O and 1 H, was 5 O) 1.83 264 213 212 224 0.61", "O 87 (InGaZn2) 2.50 2.53 3.17 3.06 3.28 0.70", "O 81 (InGaZn2, was GaZn2) 2.64 4.89 3.90 3.73 3.98 0.92", "O 110 (In3Ga) 2.82 -1.17 -2.63 -2.47 -2.75 0.61", "O 71 (InGaZn2) 2.85 0.95 -1.42 -1.31 -1.49 0.39", "O 92 (In3Zn) 2.86 0.79 1.10 1.12 1.05 0.38", "Zn 60 (4 O, was 5 O) 2.95 16.3 19.7 20.0 20.1 0.47", "Ga 39 (4 O, was 5 O) 2.97 -16.4 -15.3 -15.5 -16.0 0.74", "O 133 (In3) 2.98 4.92 4.63 4.18 4.94 0.37", "In 22 (5 O) 3.00 104 139 137 145 0.16", "O 147 (Ga2Zn2) 3.40 -3.00 -3.11 -3.02 -3.22 0.56", "Ga 35 (5 O) 3.50 13.1 10.7 10.7 11.0 0.17", "O 80 (In2Zn) 3.54 5.57 5.97 5.47 6.27 0.13", "O 122 (InZn3) 3.57 1.48 -2.08 -1.99 -2.23 0.63", "O 139 (In4) 3.62 -2.47 -3.06 -2.80 -3.27 0.38", "O 105 (In2Ga, was In2GaZn) 3.73 -3.97 -4.00 -3.80 -4.19 0.28", "Zn 53 (5 O) 3.80 6.5 10.3 10.6 10.6 0.39", "In 15 (6 O) 3.82 188 185 183 196 0.70", "In 6 (6 O) 3.86 202 185 183 195 0.58", "Zn 67 (4 O) 3.90 -15.8 -16.7 -16.9 -17.6 0.97", "O 129 (In2GaZn) 3.92 2.77 -2.62 -2.50 -2.71 0.93"]}, "run_times": ["r²SCAN ground state, with core levels and field gradients, in VASP, 2 runs (161 to 162 atoms): 639 to 791 s each on 16 vCPUs (AMD EPYC).", "LAK ground state, with core levels and field gradients, in VASP (162 atoms): 782 s on 16 vCPUs (AMD EPYC).", "HSE06 ground state, with core levels and field gradients, in VASP (162 atoms): 3,002 s on 16 vCPUs (Intel Xeon)."]}